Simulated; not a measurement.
{"formula": "LaMgGe", "space_group": "P4/nmm", "property": "a calculation that gave no result", "of": {"calculation": "magnetocrystalline anisotropy", "settings": {"functional": "r2SCAN", "self-consistent": false}}, "method": {"name": "magnetocrystalline anisotropy, for the crystal as relaxed in r²SCAN", "program": "dft"}, "notes": ["The remaining notes are on the crystal's structure and ground state.", "r²SCAN can give a metal moments that are too large, or that the real one lacks, and can choose the wrong order."], "structure": {"origin_choice": 2, "cell": {"a": 4.369, "c": 7.806}, "sites": [["La", "2c", 0.25, 0.25, 0.3535], ["Mg", "2a", 0.75, 0.25, 0], ["Ge", "2c", 0.25, 0.25, 0.7749]], "relaxed_in": "r²SCAN", "starting_structure": "a calculated one from the Alexandria database"}, "ground_state": {"method": "r²SCAN", "program": "dft", "energy_above_hull_meV_per_atom": 1, "magnetic_order": "ferromagnetic"}, "notes_on_the_results": {"notes": ["The anisotropy is not settled, since the spins' response to spin–orbit coupling could not be solved."]}, "run_times": {"this_calculation": ["r²SCAN single point with force-theorem magnetic anisotropy, stopped by an error (6 atoms, 405 k-points, spin-polarised): 22 s on 16 vCPUs (AMD EPYC)."]}}